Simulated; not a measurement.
{"formula": "CaFe4Sb12", "space_group": "Im-3", "property": "sound speeds, the Debye temperature, and rough estimates of the thermal conductivity", "method": {"name": "Christoffel's equation for sound, starting from the crystal as relaxed in optB88-vdW", "program": "VASP 6.6.1", "run_in": "optB88-vdW", "by_quantity": ["Debye temperature, longitudinal speed of sound, transverse speed of sound: optB88-vdW, from the elastic constants"], "in_general": "The elastic constants, from strained cells in the ground state's own method, give the speeds and the Debye temperature. Cahill's model gives the conductivity of a glass, and Slack's formula a rough one for the crystal, with no scattering calculated and the anharmonicity guessed from Poisson's ratio. In our test on 51 measured crystals, with r²SCAN's elastic constants, Slack's was typically off by a factor of 2.6, either way. The ground state's own program gives the stresses. Our own scripts fit the elastic constants to them, and apply the published formulas."}, "structure": {"cell": {"a": 9.214}, "sites": [["Ca", "2a", 0, 0, 0], ["Fe", "8c", 0.25, 0.25, 0.25], ["Sb", "24g", 0, 0.1609, 0.3338]], "relaxed_in": "optB88-vdW", "starting_structure": "a calculated one from the Materials Project"}, "values": {"longitudinal_sound_speed_of_a_polycrystal_in_km/s": 4.46, "shear_sound_speed_of_a_polycrystal_in_km/s": 2.56, "Debye_mean_of_the_sound_speeds_in_km/s": 2.82, "highest_sound_speed_in_any_direction_in_km/s": 4.87, "lowest_sound_speed_in_any_direction_in_km/s": 2.26, "acoustic_impedance_of_a_polycrystal_in_MRayl": 32.6, "Debye_temperature_from_the_elastic_constants_in_K": 295, "least_lattice_thermal_conductivity_at_300_K_by_Cahill's_model_in_W/(m_K)": 0.62, "lattice_thermal_conductivity_at_300_K_by_Slack's_formula_in_W/(m_K)": null}, "notes_on_the_results": {"notes": ["Sound, from the elastic constants by VASP's optB88-vdW: in a polycrystal 4.46 km/s lengthwise and 2.56 in shear, from a bulk modulus of 81.6 GPa, a shear modulus of 48.0 GPa and a density of 7.32 g/cm³. Its acoustic impedance is 32.6 MRayl.", "The three waves' speeds in km/s are 4.87, 2.26 and 2.26 along a. Over all directions they range from 2.26 to 4.87.", "Debye temperature: 295 K, from a mean speed of 2.82 km/s, which is over the single crystal's directions and weights the slowest waves most.", "Cahill's model gives 0.62 W/(m K) at 300 K for the conductivity that its lattice would have as a glass, which is roughly the least that it could have.", "In optB88-vdW it is a metal, whose electrons carry and scatter heat, so Slack's estimate is left out."]}, "run_times": {"this_calculation": ["The learned potential PET-OMat, finite-difference Hessian to precondition DFT's relaxation, 3 runs (17 atoms): 14 to 17 s each on 4 vCPUs (AMD EPYC), summing to 47 s.", "VASP, optB88-vdW relaxation in a fixed cell for the elastic constants, 3 runs (17 atoms, 8×8×8 k-mesh, spin-polarised): from 23 min (2 steps) to 9.1 h (7 steps) on 32 vCPUs (AMD EPYC), summing to 12 h.", "Together these used 369 vCPU-hours."]}}